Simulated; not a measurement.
{"formula": "In7Ga3", "space_group": "P-1", "property": "surface energy and work function", "of": {"face": "(1 -2 0)", "termination": "In7Ga3, with In7Ga3 at 2.75 Å beneath it as cut"}, "method": {"name": "r²SCAN on a slab", "program": "dft", "known_error": "In our r²SCAN tests, work functions were 0.2 eV too low on average and up to 0.7 (37 faces of 16 crystals), and five elements' mean surface energies within 21% of measurement; compounds' are untested."}, "notes": ["The surface stress is rough: in our test on one face of a metal, it went from 0.8 to 1.9 N/m with the mesh and the thickness.", "The cut breaks 11.2 In–Ga (2.90 to 3.28 Å) and 8.9 In–In (3.05 to 3.65 Å) bonds per nm², for the two new faces together.", "The slab is bare and stoichiometric. A learned potential (PET-OMat) chose its cut and starting positions, from which r²SCAN relaxed it, with its middle held. A reconstruction may have been missed, and no other thickness was tried."], "caution": "The crystal's structure or ground state is in some doubt; see the notes after the results.", "values": {"surface_energy_J_per_m2": 0.41, "work_function_eV": 3.96, "tensile_surface_stress_averaged_over_directions_N_per_m": 0.6, "outer_atoms_move_out_from_slab_middle_A": {"In": {"least": -0.08, "greatest": 0.06}, "Ga": -0.16}}, "structure": {"cell": {"a": 4.536, "b": 8.454, "c": 7.466, "alpha": 120.41, "beta": 91.09, "gamma": 86.28}, "sites": [["In", "1a", 0, 0, 0], ["In", "2i", 0.1575, 0.6049, 0.4187], ["In", "2i", 0.2267, 0.0983, 0.6586], ["In", "2i", 0.4402, 0.6888, 0.944], ["Ga", "1c", 0, 0.5, 0], ["Ga", "2i", 0.372, 0.1964, 0.3408]], "relaxed_in": "r²SCAN", "starting_structure": "a calculated one from the Alexandria database", "slab": {"atoms": 40, "thickness_A": 11.0, "surface_cell": {"a": 7.47, "b": 12.37, "gamma": 104.1}}}, "ground_state": {"method": "r²SCAN", "program": "dft", "energy_above_hull_meV_per_atom": 51, "magnetic_order": "none"}, "notes_on_the_results": {"notes": ["The remaining notes are on the crystal's structure and ground state.", "The crystal's relaxation moved far from the starting structure."]}, "run_times": {"this_property": ["The learned potential PET-OMat, first guess at the structure, which DFT may not use (10 atoms): 6 s on 4 vCPUs (AMD EPYC).", "The learned potential PET-OMat, screening and relaxations of candidate slabs, 3 runs (at most 112 atoms): from 1.9 min (1 face) to 12 min (16 faces) on 16 vCPUs (AMD EPYC), summing to 15 min.", "r²SCAN relaxation in a fixed cell, 5 runs (cell with vacuum): from 44 s (20 atoms, 40 k-points, 9 steps) to 2.3 min (40 atoms, 24 k-points, 10 steps) on 16 vCPUs, summing to 6.0 min.", "r²SCAN single point, 10 runs: from 19 s (10 atoms, 864 k-points) to 1.7 min (40 atoms, 48 k-points, cell with vacuum) on 16 vCPUs, summing to 6.8 min.", "Together these used 7.5 vCPU-hours.", "These runs were for 5 cuts of its faces together."]}}